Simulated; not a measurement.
{"formula": "Ba12RhPd6", "space_group": "R-3", "property": "Bader charges", "method": {"name": "r²SCAN, with Bader's analysis of the density", "program": "our DFT code", "known_error": "In our tests on over 100 crystals, our DFT code's and VASP's mean charges of an element differed by 0.01 e in the median, and by about 0.3 e at most, in perchlorates, where our DFT code's match a calculation with all the electrons."}, "notes": ["Sites are numbered by element in the order of the structure's list, and are given only where an element's atoms differ by 0.05 e or more.", "A Bader charge is not an oxidation state: in a salt it's usually smaller, and in an alloy it also counts how the atoms share the space.", "Our own script averages the atoms' charges, and gives any maximum of the density on a bond between two like atoms of a non-metal or metalloid to those atoms.", "Electrons between the atoms, as in an electride, count as an atom's unless the density has a maximum there."], "values": {"mean_charges_e": {"Ba": 1.01, "Rh": -1.84, "Pd": -1.71}, "charges_of_unlike_sites_e": {"Ba1": 1.03, "Ba2": 0.98}, "mean_basin_volumes_Å3": {"Ba": 36.2, "Rh": 42.6, "Pd": 47.3}}, "structure": {"cell": {"a": 14.086, "c": 13.28}, "sites": [["Ba", "18f", 0.0231, 0.2157, 0.3937], ["Ba", "18f", 0.0367, 0.1978, 0.8816], ["Rh", "3a", 0, 0, 0], ["Pd", "18f", 0.0439, 0.264, 0.6463]], "relaxed_in": "r²SCAN", "starting_structure": "a calculated one from the Alexandria database"}, "ground_state": {"method": "r²SCAN", "program": "our DFT code", "energy_above_hull_meV_per_atom": 40, "magnetic_order": "none"}, "run_times": {"this_property": ["Our DFT code, r²SCAN single point with Bader charges (19 atoms, 128 k-points): 26 s on 16 vCPUs (AMD EPYC)."]}}